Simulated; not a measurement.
{"formula": "La2Fe2O3S2", "space_group": "I4/mmm", "property": "band gap", "method": {"name": "HSE06, without phonons or spin–orbit coupling", "program": "dft", "known_error": "In our tests on 44 magnetic insulators of 3d metals, HSE06 missed the measured gap, mostly an edge of absorption, by 0.7 eV on average, and was usually too wide."}, "notes": ["Whether the gap is direct is judged in the zone of the magnetic cell, which is 4 times as large as the crystal's primitive cell and folds its bands.", "Excitations within a partly filled d shell can absorb light far below this gap.", "The remaining notes are on the crystal's structure and ground state.", "r²SCAN can choose the wrong magnetic order, or give one to a crystal that really has none.", "r²SCAN puts the magnetic metals Cr, Fe and Co too low in energy beside many of their compounds, so this crystal's energy above the hull may be too high."], "values": {"band_gap_eV": 3.05, "gap_type": "indirect", "least_direct_gap_eV": 3.09}, "structure": {"cell": {"a": 4.027, "c": 18.016}, "sites": [["La", "4e", 0, 0, 0.1809], ["Fe", "4c", 0, 0.5, 0], ["O", "2a", 0, 0, 0], ["O", "4d", 0, 0.5, 0.25], ["S", "4e", 0, 0, 0.408]], "relaxed_in": "r²SCAN", "starting_structure": "a calculated one from the Open Quantum Materials Database"}, "ground_state": {"method": "r²SCAN", "program": "dft", "energy_above_hull_meV_per_atom": 30, "band_gap_eV": 0.64, "magnetic_order": "antiferromagnetic"}, "run_times": {"this_property": ["HSE06 single point with band energies (36 atoms, 12 k-points, bands at 1 k-point, spin-polarised): 47 s on 32 vCPUs (AMD EPYC)."]}}